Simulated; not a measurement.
{"formula": "ZrSiO4", "space_group": "I4_1/amd", "property": "a dopant's or impurity's charge states, levels and formation energy", "of": {"defect": "Cl on O's site"}, "series": ["Guests on O's site in ZrSiO4 (I4_1/amd)", "Cl on O's site in different crystals"], "results": {"r²SCAN": {"method": {"name": "r²SCAN supercell at one k-point, searched from several starting structures in PBEsol, corrected for its size, and set against HSE06's band edges, with the energies of the states that are stable or nearly so from a larger supercell of 252 atoms", "program": "VASP 6.6.1 for the supercells and the alignment of the band edges, and our DFT code for the host's permittivities, gap in HSE06 and competing phases, with our own scripts for the search, the relaxations and the size correction", "known_error": "As it's run here, 16 levels of single donors were 0.12 eV from measured ones on average, or 39% of their mean depth. It gave no value for 4 more, which may be the harder ones. The tests of the method as it's run here weren't blind: the calculation, and our rules for which values count, were refined after results on those cases had been seen, though nothing was fitted to them. With earlier builds and no larger supercell, a blind test missed our pass mark on 20 donors, whose depths were 0.15 eV from measured ones on average (75% of the mean depth). Formation energies were checked only for 8 interstitial 3d metals in Si, and were 0.43 eV (16%) from measured ones on average, and mostly too low.", "formation_energies": "They are VASP's, all lowered by 0.15 eV, which is our DFT code's difference from it on single points at a charge of +1, each with its own elements. That is because VASP's PAW files here are lighter."}, "values": {"host_band_gap_in_HSE06_eV": 6.45, "stable_charges": [1, -1], "transition_levels": [{"charges": "+1/-1", "above_valence_band_eV": 5.0, "below_conduction_band_eV": 1.45}], "formation_energy_with_fermi_level_at_valence_band_top_eV": {"+1": -1.17, "0": 4.13, "-1": 8.84}, "formation_energy_with_fermi_level_in_mid_gap_eV": 2.06, "growth_for_these_energies": {"favours_the_defect": "most", "chemical_potentials_from_elements_at_0_K_eV": {"Cl": -2.02, "O": -4.53}, "in_equilibrium_with": ["elemental Si", "solid ZrCl₄ from the Materials Project"]}, "capture_of_a_carrier": {"charge_before": -1, "captures": "hole", "zero_phonon_line_eV": 4.7, "relaxation_energy_eV": 1.59, "mean_phonon_energy_meV": 82, "huang_rhys_factor": 19.4, "classical_barrier_to_nonradiative_capture_eV": 1.53, "emission_peak_if_radiative_eV": 3.12, "emission_width_at_300_K_eV": 0.89}}, "bader_charges": {"method": "Bader's partition of r²SCAN's density in our DFT code, on VASP's structures and spins, in units of e. They are usually much smaller than formal charges.", "by_the_cell's_charge": {"+1": {"guest": -0.75, "atom_that_it_replaces": -1.52, "nearest_neighbours": [{"element": "Zr", "count": 2, "mean_charge": 2.73, "in_the_perfect_crystal": 2.77}, {"element": "Si", "count": 1, "mean_charge": 3.28, "in_the_perfect_crystal": 3.32}]}, "−1": {"guest": -0.64, "atom_that_it_replaces": -1.52, "nearest_neighbours": [{"element": "Zr", "count": 2, "mean_charge": 2.71, "in_the_perfect_crystal": 2.77}, {"element": "Si", "count": 1, "mean_charge": 1.91, "in_the_perfect_crystal": 3.32}, {"element": "O", "count": 6, "mean_charge": -1.51, "in_the_perfect_crystal": -1.52}]}}}, "second_code": {"method": "Our DFT code repeated the stable states in r²SCAN as single points on VASP's structures and spins, with its own PAW files and its own energies of the elements. It then searched each for a lower electronic state, with the spin free and the atoms held. The structures, the band edges, any change in a larger supercell and any hydrogen-like estimate are taken from the first calculation, so those aren't checked.", "levels_above_valence_band": {"(+1/−1)": {"VASP_eV": 5.0, "dft_eV": 5.02, "difference_as_percent_of_the_gap": 0.3}}, "formation_energy_from_the_elements_in_mid_gap": {"VASP_eV": 4.72, "dft_eV": 4.57, "difference_as_percent": -3.2}, "search_by_charge": {"+1": "It found no state more than 0.05 eV lower.", "−1": "It found no state more than 0.05 eV lower."}}, "g0w0": {"method": "Our DFT code ran G₀W₀ from r²SCAN, without spin–orbit coupling, on the host's own cell, with a k-mesh of 3×3×3, and on the defect's closed shells, with the supercell's 96 sites and one k-point. A closed shell's quasiparticle gives the level with the atoms held, and our own code corrects that for the cell's size, taking its charge as a point. VASP's energy of the relaxation that follows is added where an electron leaves, and subtracted where one arrives. A level that takes several electrons at once is the mean of its steps. These levels weren't converged in the cell's size or checked against measurements, and a d or f level can depend strongly on the functional from which G₀W₀ starts.", "host's_gap_eV": 7.19, "levels": {"(+1/−1)": {"r²SCAN's_level_as_percent_of_HSE06's_gap": 78, "no_value_in_G₀W₀": "Some of the charge went to a band."}}}}, "HSE06": {"method": {"name": "HSE06 supercell at one k-point, with the atoms relaxed from where r²SCAN left them after a search in PBEsol, and corrected for its size, with r²SCAN's changes of energy in a larger supercell of 252 atoms", "program": "Our DFT code, after the semilocal runs in VASP 6.6.1, with our own scripts for the search, the relaxations and the size correction", "known_error": "As it's run here, 19 levels of single donors were 0.10 eV from measured ones on average, or 32% of their mean depth. It gave no value for 1 more, which may be the harder ones. The tests of the method as it's run here weren't blind: the calculation, and our rules for which values count, were refined after results on those cases had been seen, though nothing was fitted to them. With an earlier build of VASP, no larger supercell and the atoms held, a blind test missed our pass mark on 20 donors, whose depths were 0.13 eV from measured ones on average (59% of the mean depth)."}, "values": {"host_band_gap_eV": 6.46, "stable_charges": [1, -1], "transition_levels": [{"charges": "+1/-1", "above_valence_band_eV": 5.04, "below_conduction_band_eV": 1.42}]}}, "DD-RSH-CAM": {"method": {"name": "DD-RSH-CAM supercell at one k-point, with the atoms relaxed from where r²SCAN left them after a search in PBEsol, and corrected for its size, with r²SCAN's changes of energy in a larger supercell of 252 atoms", "program": "Our DFT code, after the semilocal runs in VASP 6.6.1, with our own scripts for the search, the relaxations and the size correction", "known_error": "As it's run here, 20 levels of single donors were 0.15 eV from measured ones on average, or 50% of their mean depth, and mostly too deep. The tests of the method as it's run here weren't blind: the calculation, and our rules for which values count, were refined after results on those cases had been seen, though nothing was fitted to them. With an earlier build of VASP, no larger supercell and the atoms held, a blind test missed our pass mark on 17 donors, whose depths were 0.19 eV from measured ones on average (79% of the mean depth)."}, "values": {"host_band_gap_eV": 8.0, "stable_charges": [1, -1], "transition_levels": [{"charges": "+1/-1", "above_valence_band_eV": 6.17, "below_conduction_band_eV": 1.83}]}}}, "formation_energy_from_the_elements_in_mid_gap": {"about": "The guest comes from its element at 0 K, and any atom that it replaces returns to its own, so no compound limits their chemical potentials. The Fermi level is in the middle of HSE06's gap, and each method has its own lowest charge there. The elements have r²SCAN's structures and magnetic orders in each method, but for weak moments and moves worth under 0.05 eV, and any change that r²SCAN found in a larger supercell is added in each. Unless it's noted otherwise, the r²SCAN and rev-vdW-DF2 values are VASP's, shifted by our DFT code's difference from it on single points in r²SCAN. The HSE06 value comes from the same code and supercells as its levels, with no dispersion forces. The rev-vdW-DF2 value comes from single points in VASP on r²SCAN's structures and spins, at each charge within 0.5 eV of the lowest in r²SCAN. HSE06's and rev-vdW-DF2's formation energies haven't been checked against measurements.", "r²SCAN": {"program": "VASP, shifted towards our DFT code", "charge": 1, "energy_eV": 4.57}, "HSE06": {"program": "our DFT code", "charge": 1, "energy_eV": 4.48, "by_charge_with_fermi_level_at_valence_band_top_eV": {"+1": 1.25, "−1": 11.33}}, "rev-vdW-DF2": {"program": "VASP, shifted towards our DFT code", "charge": 1, "energy_eV": 4.51}, "agreement": {"on_the_sign": "they agree", "spread_eV": 0.09, "spread_as_percent_of_the_mean_size": 2}}, "explaining_quantities": {"about": "These are for the first supercell, and the charges that came out stable, except those whose energy is only an estimate. Each functional relaxes from the last one's structure, and stops once it's predicted to gain under 8 meV more (16 in r²SCAN, after its first step), so distances may be a few hundredths of an Å off its own minimum, or still the last one's. One k-point can split bonds that should be equal, by as much as 6% for a soft centre in a narrow gap, and so a splitting of that size doesn't show a real distortion. A guest's move off its site may be false too. Orbitals are Kohn–Sham ones at the supercell's one k-point, which misses the band edges, and count from that functional's own valence-band top with no correction for the cell's charge, so they aren't transition levels. The nearest atoms needn't all be bonded.", "host_band_edges_on_r²SCAN's_structure_with_the_mean_potentials_aligned": {"r²SCAN": {"valence_band_top_eV": 0.0, "conduction_band_bottom_eV": 5.23}, "HSE06": {"valence_band_top_eV": -0.82, "conduction_band_bottom_eV": 5.63}}, "host_static_permittivity_in_r²SCAN_principal_values": [11.9, 12.6, 12.6], "r²SCAN": {"moments_and_shares": "within VASP's atomic spheres", "nearest_atoms_of_the_replaced_atom_Å": {"Si": [1.62]}, "by_charge": {"+1": {"nearest_atoms_Å": {"Si": [2.05], "Zr": [2.44]}, "guest_off_its_site_Å": 0.36, "largest_move_of_a_host_atom_Å": 0.46, "the_cell's_moment_μB": 0, "highest_filled_orbital": {"eV": -0.02, "percent_on_the_guest": 0}, "lowest_empty_orbital": {"eV": 5.13, "percent_on_the_guest": 0}}, "-1": {"nearest_atoms_Å": {"Zr": [2.36, 2.54], "O": [2.57, 2.71, 2.78, 2.78, 2.82, 2.82], "Si": [2.65]}, "guest_off_its_site_Å": 0.24, "largest_move_of_a_host_atom_Å": 1.14, "the_cell's_moment_μB": 0, "highest_filled_orbital": {"eV": 2.82, "percent_on_the_guest": 0}, "lowest_empty_orbital": {"eV": 5.21, "percent_on_the_guest": 0}}}}, "HSE06": {"moments_and_shares": "Hirshfeld's and Voronoi's, in our DFT code", "nearest_atoms_of_the_replaced_atom_Å": {"Si": [1.62]}, "by_charge": {"+1": {"nearest_atoms_Å": {"Si": [2.05], "Zr": [2.44]}, "guest_off_its_site_Å": 0.32, "largest_move_of_a_host_atom_Å": 0.48, "the_cell's_moment_μB": 0, "highest_filled_orbital": {"eV": -0.01, "percent_on_the_guest": 1}, "lowest_empty_orbital": {"eV": 6.36, "percent_on_the_guest": 5}}, "-1": {"nearest_atoms_Å": {"Zr": [2.54], "O": [2.55, 2.72, 2.77, 2.77, 2.83, 2.83], "Si": [2.62]}, "guest_off_its_site_Å": 0.24, "largest_move_of_a_host_atom_Å": 1.14, "the_cell's_moment_μB": 0, "highest_filled_orbital": {"eV": 3.17, "percent_on_the_guest": 0}, "lowest_empty_orbital": {"eV": 6.44, "percent_on_the_guest": 1}}}}, "DD-RSH-CAM": {"moments_and_shares": "Hirshfeld's and Voronoi's, in our DFT code", "nearest_atoms_of_the_replaced_atom_Å": {"Si": [1.62]}, "by_charge": {"+1": {"nearest_atoms_Å": {"Si": [2.05], "Zr": [2.46]}, "guest_off_its_site_Å": 0.27, "largest_move_of_a_host_atom_Å": 0.48, "the_cell's_moment_μB": 0, "highest_filled_orbital": {"eV": 0.0, "percent_on_the_guest": 1}, "lowest_empty_orbital": {"eV": 7.89, "percent_on_the_guest": 4}}, "-1": {"nearest_atoms_Å": {"Zr": [2.53], "O": [2.56, 2.72, 2.8, 2.8, 2.83, 2.83], "Si": [2.63]}, "guest_off_its_site_Å": 0.22, "largest_move_of_a_host_atom_Å": 1.13, "the_cell's_moment_μB": 0, "highest_filled_orbital": {"eV": 3.67, "percent_on_the_guest": 0}, "lowest_empty_orbital": {"eV": 7.96, "percent_on_the_guest": 1}}}}}, "structure": {"host": {"relaxed_in": "r²SCAN", "relaxed_by": "our DFT code", "origin_choice": 2, "cell": {"a": 6.623, "c": 5.988}, "sites": [["Zr", "4a", 0, 0.75, 0.125], ["Si", "4b", 0, 0.25, 0.375], ["O", "16h", 0, 0.066, 0.1958]], "starting_structure": "a measured one from the Crystallography Open Database"}, "defect_in_r²SCAN": {"supercell_vectors_Å": [[6.623, -6.623, 5.988], [6.623, 6.623, 5.988], [-6.623, -6.623, 5.988]], "the_16_nearest_atoms_from_the_guest_by_charge_Å": {"+1": [["Si", 0.31, 1.69, 1.1], ["Zr", 0.35, -2.33, -0.64], ["Zr", 0.3, 1.33, -2.21], ["O", 0.36, 2.58, -0.2], ["O", 0.32, -0.84, -2.5], ["O", -0.91, -2.21, 1.34], ["O", -0.92, 1.58, 2.09], ["O", -1.78, 1.34, -1.69], ["O", 1.52, -2.11, 1.31], ["O", -1.75, -2.1, -1.02], ["O", 1.55, 1.43, 2.05], ["O", -2.94, 0.07, 0.48], ["O", 2.35, 1.25, -1.65], ["Si", 0.31, -2.07, 2.4], ["O", 2.39, -2.05, -1.02], ["Si", -2.99, 1.29, -0.6]], "-1": [["Zr", 0.0, -2.26, -0.7], ["Zr", 0.0, 1.3, -2.18], ["O", 0.0, 2.55, -0.35], ["Si", 0.0, 2.32, 1.28], ["O", 0.0, -0.85, -2.57], ["O", -1.23, 1.46, 2.02], ["O", 1.22, 1.46, 2.02], ["O", 1.23, -2.2, 1.28], ["O", -1.23, -2.2, 1.28], ["O", 2.09, 1.29, -1.74], ["O", -2.09, 1.29, -1.74], ["O", 2.07, -2.1, -1.09], ["O", -2.08, -2.1, -1.09], ["Si", 0.0, -2.12, 2.34], ["O", 3.26, 0.06, 0.42], ["O", -3.26, 0.06, 0.42]]}}}, "notes": {"on all the methods": ["Charges from +1 to −1 were calculated, in a supercell of 96 atoms whose images lie 11.1 Å apart. There, at one mean-value k-point, away from Γ, VASP relaxed 43 defect structures with PBEsol, and then, with r²SCAN, the best at each charge that the defect held. A relaxation stops, often at its first step in the second functional, once it is predicted to gain under 4 meV more in the first or 8 meV in the second (16 after its first step), and that gain is counted. One that runs out of steps may have up to 50 meV left. The size correction (after Kumagai and Oba) uses a static permittivity of 11.9 to 12.6 by axis. Of the structures in PBEsol, 28 began from random distortions, at charges of +1, 0 and −1, and three of these came to no usable end. Where PBEsol left other forms near the best there, the lowest few were relaxed in r²SCAN too. Last, two in PBEsol began from the best structure of a nearby charge. That stage found no clearly lower state that is counted.", "Only the nearest neighbours are listed, so longer bonds may be left out.", "Every value leaves out spin–orbit coupling, which in r²SCAN hardly changes the host's gap.", "The host was relaxed with its symmetry kept. On a coarser k-mesh that both codes took, VASP's gap with the supercell's PAW files differs from our DFT code's in HSE06 by +0.007 eV (+0.1%), and in DD-RSH-CAM by +0.024 eV (+0.3%).", "DD-RSH-CAM's share of exact exchange comes from the electronic permittivity in r²SCAN, and wasn't made self-consistent. Fitted to the screening in the random-phase approximation on r²SCAN's bands, its inverse range is 1.47 Å⁻¹.", "The search can still miss a lower structure. In 91 settled defects of a random sample, twelve further random starting structures at each charge that they held lowered the least energy at some Fermi level by over 0.1 eV in 11, in r²SCAN's first supercell. The median of those falls was 0.4 eV (17% of the gap), and the largest 1.9 eV. Counting unstable charges too, 27 of 424 states fell by over 0.1 eV. This record's values include no such further random structures.", "To scale any error here, 0.1 eV is 1.6% of this crystal's gap in HSE06. The tests and other runs of ours that the methods' notes cite mostly used earlier builds of the programs."], "on r²SCAN": ["Aligned by the mean electrostatic potential, HSE06's valence-band top lies 0.82 eV below r²SCAN's, and its conduction-band bottom 0.40 eV above r²SCAN's, whose gap is 5.23 eV with the supercell's settings. Unless it is said below, a deep level stays put while those edges move, so its depth changes by that edge's shift.", "With r²SCAN, VASP also relaxed the states that are stable or nearly so in a larger supercell, of 252 atoms whose images lie 14.5 Å apart, and corrected them likewise. That changed their energies by −0.09 eV at +1, −0.10 eV at 0 and −0.08 eV at −1. The results include those changes, while the structures and the relaxation that follows a capture are the first cell's. Any other charge takes the change of the nearest one that was repeated. Counting from the valence-band top, the first cell alone gave (+1/−1) at 5.00 eV.", "The level (+1/−1) takes more than one electron at once (negative U), and there the charge 0 lies 0.30 eV higher.", "At a charge of +1, it has 1 Si at 2.05 Å and 2 Zr at 2.44 to 2.59 Å, where O had 1 Si at 1.62 Å and 2 Zr at 2.14 to 2.27 Å, and lies 0.4 Å off the site. At a charge of −1, it has 2 Zr at 2.36 to 2.54 Å, 6 O at 2.57 to 2.82 Å and 1 Si at 2.65 Å, where O had 1 Si at 1.62 Å, 2 Zr at 2.14 to 2.27 Å and 6 O at 2.44 to 2.85 Å, and one Si atom has moved 1.1 Å away from the defect's site.", "At a charge of −1 the defect can capture a hole from the valence-band top, which frees 4.70 eV. The atoms then move, by 2.1 amu^½ Å in mass-weighted distance, and give 1.59 eV to phonons, so the emission peaks at 3.12 eV. Of that relaxation, 0.28 eV is the correction for the cell's size, mostly for the ions' polarisation beyond it. The motion and its forces are only those within the cell. By the forces that set off that motion, the phonons' mean energy is 82 meV, and so the Huang–Rhys factor is 19. That makes the band 0.85 eV wide at half its height in the cold, and 0.89 eV at 300 K. The two states' parabolas cross 1.5 eV up, which is the classical barrier to capture without light. Any error in HSE06's gap passes into these energies. This capture is at the level (0/−1), 4.70 eV above the valence-band top and 1.74 eV below the conduction-band bottom. That isn't among the levels above, since the state at a charge of 0 misses being stable by 0.30 eV where it comes nearest. In that state, with one unpaired electron and 35% of the atoms' spin on one Si, it has 2 Zr at 2.38 to 2.55 Å, 1 Si at 2.45 Å and 6 O at 2.58 to 2.83 Å, where O had 1 Si at 1.62 Å, 2 Zr at 2.14 to 2.27 Å and 6 O at 2.44 to 2.85 Å, and one Si atom has moved 1.0 Å away from the defect's site. Stiff modes rule the phonons' mean energy, so the Huang–Rhys factor is a lower bound. The hole is taken from its band's edge, though by this method it first traps itself in this crystal, by 0.32 eV, which would lower the zero-phonon line by as much. In our tests of an earlier version of this method in GaN, emission peaks were 0.15 to 0.9 eV too low, or 4 to 26% of its gap.", "Cl₂ and O₂ are taken as no richer than at 1000 K and 1 bar, and all else is at 0 K. With the Fermi level less than 1.17 eV above the valence-band top its energy is below zero, so it would form until it had pushed the Fermi level back.", "The supercell's shape and volume were held, and the strain around this Cl reaches its images, so the formation energies may be too high or too low.", "HSE06 often makes so wide a gap too narrow, by a few tenths of an eV or, in the widest, by over 2 eV, so levels may lie further from one edge or both than is given, and one just inside the true gap may be missed. The edges' error also passes into the formation energies of charged states, and of those with a shallow or localised carrier.", "The chemical potentials rest on energies at 0 K in r²SCAN, by our DFT code, of the elements, the host and any competing phases, each relaxed within its symmetry and searched for lower magnetic states in small cells. Those phases were picked from lists of known and predicted crystals by earlier calculations and learned potentials' estimates, so one may have been missed. Unmeasured cells that seem to be only the host with a little of the guest weren't counted.", "The formation energy depends only on the difference between the two chemical potentials, and other pairs may give the same.", "Between the charges +1 and −1 this Cl's Bader charge changes by only 0.11 e, so the carriers that make that difference probably lie mostly on the host's atoms."], "on HSE06": ["Our DFT code then relaxed the perfect cell and four of the defect's structures in HSE06, on the same lattice. The perfect cell's atoms moved by up to 0.01 Å, which gained 0.01 eV, and the defect's structures were given the same moves beforehand. The valence-band top and the gap of 6.46 eV are HSE06's by our DFT code for the crystal's own cell, whose atoms were relaxed likewise, but on a k-mesh and with its symmetry kept. That widened the gap by 0.01 eV.", "At each structure's end our DFT code searched for a lower electronic state, with the net spin free. The atoms were held in that search, so it can miss a state that is lower only once they have moved. For the states that count it found none more than 0.03 eV lower.", "With r²SCAN, VASP also relaxed the states that are stable or nearly so in a larger supercell, of 252 atoms whose images lie 14.5 Å apart, and corrected them likewise. That changed their energies by −0.09 eV at +1, −0.10 eV at 0 and −0.08 eV at −1. HSE06 wasn't run in that cell, and its energies at those charges are given the same changes. Any other charge takes the change of the nearest one that was repeated.", "As the Fermi level rises through the gap, the defect's charge goes from +1 to −1. (+1/−1) lies 5.04 eV above the valence-band top and 1.42 eV below the conduction-band bottom. It takes more than one electron at once (negative U), and there the charge 0 lies 0.38 eV higher.", "Counting from the valence-band top, the study from r²SCAN's energies, in HSE06's gap of 6.45 eV on r²SCAN's structure, has (+1/−1) at 5.00 eV.", "At a charge of +1, it has 1 Si at 2.05 Å and 2 Zr at 2.44 to 2.58 Å, where O had 1 Si at 1.62 Å and 2 Zr at 2.14 to 2.27 Å, and lies 0.3 Å off the site.", "The defect's own relaxation in HSE06 gained 0.02 eV at +1, 0.01 eV at 0 and 0.01 eV at −1.", "The following capture's numbers are only for information, and aren't settled, since one of its two states isn't counted as stable. At a charge of −1 the defect can capture a hole from the valence-band top, which frees 4.66 eV. The atoms then move, by 2.0 amu^½ Å in mass-weighted distance, and give 1.63 eV to phonons, so the emission peaks at 3.03 eV. Of that relaxation, 0.28 eV is the correction for the cell's size, mostly for the ions' polarisation beyond it. The motion and its forces are only those within the cell. By the forces that set off that motion, the phonons' mean energy is 85 meV, and so the Huang–Rhys factor is 19. That makes the band 0.88 eV wide at half its height in the cold, and 0.91 eV at 300 K. The two states' parabolas cross 1.4 eV up, which is the classical barrier to capture without light. Any error in HSE06's gap passes into these energies. This capture is at the level (0/−1), 4.66 eV above the valence-band top and 1.80 eV below the conduction-band bottom. That isn't among the levels above, since the state at a charge of 0 misses being stable by 0.38 eV where it comes nearest. In that state, with one unpaired electron and 36% of the atoms' spin on one Si, it has 2 Zr at 2.41 to 2.55 Å, 1 Si at 2.44 Å and 6 O at 2.55 to 2.85 Å, where O had 1 Si at 1.62 Å, 2 Zr at 2.14 to 2.27 Å and 6 O at 2.43 to 2.85 Å, and one Si atom has moved 1.0 Å away from the defect's site.", "HSE06 often makes so wide a gap too narrow, by a few tenths of an eV or, in the widest, by over 2 eV, so levels may lie further from one edge or both than is given, and one just inside the true gap may be missed."], "on DD-RSH-CAM": ["Our DFT code then relaxed the perfect cell and four of the defect's structures in DD-RSH-CAM, on the same lattice. The perfect cell's atoms moved by up to 0.01 Å, which gained 0.12 eV, and the defect's structures were given the same moves beforehand. The valence-band top and the gap of 8.00 eV are DD-RSH-CAM's by our DFT code for the crystal's own cell, whose atoms were relaxed likewise, but on a k-mesh and with its symmetry kept. That narrowed the gap by 0.01 eV. DD-RSH-CAM's share of exact exchange falls from 100% at short range to 26% at long range, which is the inverse of the crystal's electronic permittivity, and is half way between at 0.3 Å. Where a band edge is made of d levels whose shell isn't full, DD-RSH-CAM's gap can be far too wide: by 1 to 3 eV in the monoxides from MnO to NiO (Liu et al., 2020, J. Phys.: Condens. Matter 32, 015502). In our tests it is 0.7 eV too wide in TiO₂, whose shell is empty, and in LiCoO₂, whose cobalt has no moment, it is 6.5 eV where HSE06 gives 4.2.", "At each structure's end our DFT code searched for a lower electronic state, with the net spin free. The atoms were held in that search, so it can miss a state that is lower only once they have moved. For the states that count it found none more than 0.03 eV lower.", "With r²SCAN, VASP also relaxed the states that are stable or nearly so in a larger supercell, of 252 atoms whose images lie 14.5 Å apart, and corrected them likewise. That changed their energies by −0.09 eV at +1, −0.10 eV at 0 and −0.08 eV at −1. DD-RSH-CAM wasn't run in that cell, and its energies at those charges are given the same changes. Any other charge takes the change of the nearest one that was repeated.", "As the Fermi level rises through the gap, the defect's charge goes from +1 to −1. (+1/−1) lies 6.17 eV above the valence-band top and 1.83 eV below the conduction-band bottom. It takes more than one electron at once (negative U), and there the charge 0 lies 0.38 eV higher.", "Counting from the valence-band top, the study from r²SCAN's energies, in HSE06's gap of 6.4 eV, has (+1/−1) at 5.00 eV. That puts (+1/−1) 1.45 eV below HSE06's conduction-band bottom.", "At a charge of +1, it has 1 Si at 2.05 Å and 2 Zr at 2.46 to 2.58 Å, where O had 1 Si at 1.62 Å and 2 Zr at 2.15 to 2.27 Å, and lies 0.3 Å off the site.", "The defect's own relaxation in DD-RSH-CAM gained 0.04 eV at +1, 0.02 eV at 0 and 0.03 eV at −1.", "The following capture's numbers are only for information, and aren't settled, since one of its two states isn't counted as stable. At a charge of −1 the defect can capture a hole from the valence-band top, which frees 5.79 eV. The atoms then move, by 2.0 amu^½ Å in mass-weighted distance, and give 1.74 eV to phonons, so the emission peaks at 4.05 eV. Of that relaxation, 0.28 eV is the correction for the cell's size, mostly for the ions' polarisation beyond it. The motion and its forces are only those within the cell. By the forces that set off that motion, the phonons' mean energy is 87 meV, and so the Huang–Rhys factor is 20. That makes the band 0.92 eV wide at half its height in the cold, and 0.95 eV at 300 K. The two states' parabolas cross 2.4 eV up, which is the classical barrier to capture without light. Any error in DD-RSH-CAM's gap passes into these energies. This capture is at the level (0/−1), 5.79 eV above the valence-band top and 2.21 eV below the conduction-band bottom. That isn't among the levels above, since the state at a charge of 0 misses being stable by 0.38 eV where it comes nearest. In that state, with one unpaired electron and 37% of the atoms' spin on one Si, it has 2 Zr at 2.42 to 2.54 Å, 1 Si at 2.44 Å and 6 O at 2.55 to 2.84 Å, where O had 1 Si at 1.62 Å, 2 Zr at 2.15 to 2.27 Å and 6 O at 2.41 to 2.85 Å, and one Si atom has moved 1.0 Å away from the defect's site."]}, "run_times": ["HSE06 single point, with a search for lower states, in our DFT code, 2 runs (96 atoms): 385 to 1,220 s each on 8 vCPUs (AMD EPYC, Intel Xeon).", "HSE06 relaxation, with a search for lower states, in our DFT code, 5 runs (96 atoms): 219 to 2,842 s each on 8 vCPUs (AMD EPYC, Intel Xeon).", "HSE06 band edges of the host in our DFT code (12 atoms): 14 s on 16 vCPUs (AMD EPYC).", "HSE06 relaxation of the host's own cell in our DFT code (12 atoms): 37 s on 8 vCPUs (Intel Xeon).", "HSE06 band edges of the host in our DFT code (12 atoms): 145 s on 8 vCPUs (Intel Xeon).", "DD-RSH-CAM single point, with a search for lower states, in our DFT code, 2 runs (96 atoms): 680 to 774 s each on 8 vCPUs (AMD EPYC).", "DD-RSH-CAM relaxation, with a search for lower states, in our DFT code, 5 runs (96 atoms): 500 to 5,535 s each on 8 vCPUs (AMD EPYC, Intel Xeon).", "DD-RSH-CAM band edges of the host in our DFT code (12 atoms): 18 s on 16 vCPUs (AMD EPYC).", "DD-RSH-CAM relaxation of the host's own cell in our DFT code (12 atoms): 68 s on 8 vCPUs (AMD EPYC).", "DD-RSH-CAM band edges of the host in our DFT code (12 atoms): 216 s on 8 vCPUs (Intel Xeon).", "HSE06 single point of a reference in our DFT code, 2 runs (2 atoms): 6 to 10 s each on 8 vCPUs (AMD EPYC).", "r²SCAN single point, with a search for lower states, in our DFT code, 3 runs (96 atoms): 43 to 188 s each on 8 vCPUs (AMD EPYC, Intel Xeon).", "r²SCAN single point of a reference in our DFT code, 2 runs (2 atoms): 4 to 9 s each on 8 vCPUs (AMD EPYC).", "G₀W₀ of the host in our DFT code (12 atoms): 8 s on 16 vCPUs (AMD EPYC).", "G₀W₀ of a doped supercell in our DFT code, 2 runs (96 atoms): 110 to 245 s each on 16 vCPUs (Intel Xeon)."]}